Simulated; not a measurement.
{"formula": "Cs3Ag2PuCl9", "space_group": "P-3m1", "property": "relaxed structure and formation energy", "method": {"name": "r²SCAN+U (U = 1 eV on Pu)", "program": "dft", "known_error": "On 18 oxides and halides of Np and Pu in our tests, each left out of the fit of its elements' energies, it missed measured formation enthalpies by 0.04 eV per atom on average, but, partly against estimated enthalpies, it put some halides 0.05 to 0.27 too low."}, "notes": ["A learned potential took the relaxation's first steps, and DFT finished it. No distortion of lower symmetry was looked for, except any that an order of spins or orbitals brings, so the crystal may be unstable against one.", "The values with spin–orbit coupling rest on a further run, with no atom moved and the spins started along c. All the others leave it out.", "The hull is built from a list of measured and predicted phases of these elements, in the same method. Most of those were relaxed by a learned potential and then loosely by DFT, which in a few left the potential's cell as it was.", "The energies of the metals with a U, and of O₂, F₂ and Cl₂, each have a shift that is fitted to measured formation enthalpies.", "The density takes Pu's mass number as 244.", "The states at the Fermi level are averaged over about 0.1 eV.", "A label such as Cs1 counts that element's sites, in the structure's order.", "The formation energy is relative to bcc Cs, fcc Ag, Pu's fitted energy and Cl₂'s fitted energy.", "Our list of phases has no other structure of this formula, so none was compared.", "The moments on plutonium are the spins alone, without the orbital moment, which opposes the spin and is usually as large or larger. The real moments on plutonium, and their order, may be quite different, or they may vanish. With five 5f electrons plutonium's real moment is about 1 μB at most, and with six it is zero, so a larger spin here doesn't mean a larger real moment.", "Plutonium has no stable isotope, so this crystal is radioactive.", "The formation energy isn't corrected for spin–orbit coupling.", "r²SCAN+U can choose the wrong magnetic order, or give one to a crystal that really has none."], "caution": "Some of these results are doubtful; see the notes after them.", "structure": {"cell": {"a": 7.554, "c": 9.324}, "sites": [["Cs", "1a", 0, 0, 0], ["Cs", "2d", "1/3", "2/3", 0.304], ["Ag", "2d", "1/3", "2/3", 0.8499], ["Pu", "1b", 0, 0, 0.5], ["Cl", "3e", 0.5, 0, 0], ["Cl", "6i", 0.1668, 0.8332, 0.662]], "relaxed_in": "r²SCAN+U (U = 1 eV on Pu)", "before_relaxation": {"source": "a calculated one from the Alexandria database", "space_group": "P-3m1", "cell": {"a": 7.652, "c": 9.448}, "sites": [["Cs", "1a", 0, 0, 0], ["Cs", "2d", "1/3", "2/3", 0.2958], ["Ag", "2d", "1/3", "2/3", 0.8501], ["Pu", "1b", 0, 0, 0.5], ["Cl", "3e", 0.5, 0, 0], ["Cl", "6i", 0.1627, 0.8373, 0.6598]]}}, "values": {"formation_energy_eV_per_atom": -1.819, "energy_above_hull_meV_per_atom": 9, "band_gap_eV": 0.0, "states_at_fermi_level_per_eV_per_atom": 0.38, "unenhanced_sommerfeld_coefficient_mJ_per_K2_per_mol_of_atoms": 0.89, "density_g_per_cm3": 4.24, "volume_Å3_per_atom": 30.72, "magnetic_order": "ferromagnetic", "kind_of_order_is_decided_in_this_method": false, "net_moment_μB_per_formula_unit": 4.0, "band_gap_with_spin_orbit_eV": 0.0, "states_at_fermi_level_with_spin_orbit_per_eV_per_atom": 0.4, "dimensions_of_bonding": 3, "is_polar": false, "nearest_neighbours_Å": {"Ag–Cl": 2.59, "Pu–Cl": 2.65, "Cs–Cl": 3.58}, "neighbours": {"Cs1": "12 Cl (6 at 3.78 and 6 at 3.83 Å) [CsCl₁₂ cuboctahedron]", "Cs2": "12 Cl (3 at 3.58, 6 at 3.79 and 3 at 3.99 Å) [CsCl₁₂ cuboctahedron]", "Ag": "6 Cl (3 at 2.59 and 3 at 2.80 Å) [AgCl₆ octahedron, angles 85 to 94°]", "Pu": "6 Cl at 2.65 Å [PuCl₆ octahedron]", "Cl1": "2 Ag at 2.59 Å (180° apart) and 4 Cs (2 at 3.58 and 2 at 3.78 Å)", "Cl2": "1 Pu at 2.65 Å, 1 Ag at 2.80 Å and 4 Cs (2 at 3.79, 1 at 3.83 and 1 at 3.99 Å)"}, "lowest_mixture_of_other_formulas": [{"formula": "Cs2PuCl6", "space_group": "P-3m1", "share_of_atoms": 0.6, "formation_energy_eV_per_atom": -2.257, "structure_is_from": "the Materials Project"}, {"formula": "CsAgCl2", "space_group": "P4/nmm", "share_of_atoms": 0.267, "formation_energy_eV_per_atom": -1.461, "structure_is_from": "the Materials Project"}, {"formula": "AgCl", "space_group": "Fm-3m", "share_of_atoms": 0.133, "formation_energy_eV_per_atom": -0.63, "structure_is_from": "the Materials Project"}], "energy_above_that_mixture_meV_per_atom": 9}, "notes_on_the_results": {"notes": ["Another state ties with parallel spins, which are shown by convention.", "Through its 6 Cl, Ag shares corners with 3 Ag (Ag–Cl–Ag 180°) and 3 Pu. Through its 6 Cl, Pu shares corners with 6 Ag. That count leaves out Cs.", "The CsAgCl₂ in the mixture lies 3 meV per atom below a measured form, which is in space group Cmcm (COD 1509264).", "The magnetic order is undecided, since the lowest states are too close to rank with confidence.", "An order of the f orbitals strains the crystal by up to 0.7% and shifts atoms by up to 0.02 Å, which is averaged out in the structure that is given.", "Occupations of the f shells' natural orbitals, out of 1 for each spin, with U = 1 eV on Pu: Pu, majority 0.99 × 4, 0.56, 0.14, 0.12 and minority 0.07 × 2, 0.06, 0.03 × 2, 0.02, 0.00. These 5f orbitals are found without spin–orbit coupling, which would mix them, so the real states are combinations of them.", "The electrons with a U may settle in several states, and this is the lowest that a search found in this cell. The orbitals with a U have less symmetry than the starting structure, and the atoms were free to follow.", "Its Fermi level lies about 0.2 eV below a gap of about 0.7 eV, with 1 hole between them for every 15 atoms.", "The crystal comes out as a metal with its U, which suits insulators: a U favours moments, and an order of charges or orbitals that would open a gap can be missed."]}, "run_times": {"relaxation_and_ground_state": ["The learned potential PET-OMat, first guess at the structure, which DFT may not use (15 atoms): 13 s on 4 vCPUs (AMD EPYC).", "r²SCAN+U single point, 6 runs (15 atoms, 18 k-points, spin-polarised): from 36 s (light settings) to 7.5 min on 4 vCPUs (Intel Xeon), summing to 13 min.", "r²SCAN+U single point, 17 runs (spin-polarised): from 30 s (15 atoms, 60 k-points, light settings) to 17 min (60 atoms, 32 k-points, light settings) on 16 vCPUs (Intel Xeon), summing to 41 min.", "r²SCAN+U search for the lowest filling of the orbitals, 3 runs (15 atoms, 9 k-points, spin-polarised, light settings): 83 s to 13 min each on 4 vCPUs (Intel Xeon), summing to 18 min.", "r²SCAN+U relaxation, 6 runs (spin-polarised): from 5.4 min (15 atoms, 48 k-points, 8 steps) to 50 min (30 atoms, 144 k-points, 9 steps) on 16 vCPUs (Intel Xeon), summing to 80 min.", "r²SCAN+U relaxation (60 atoms, 72 k-points, spin-polarised, 9 steps): 2.0 h on 32 vCPUs (Intel Xeon).", "r²SCAN+U single point with band energies, 2 runs (15 atoms, 288 k-points, spin-polarised): 2.4 min (bands at 38 k-points) and 3.9 min (bands at 154 k-points) on 16 vCPUs (Intel Xeon).", "r²SCAN+U single point with density of states (15 atoms, 48 k-points, 384-point k-mesh for the density of states, spin-polarised): 73 s on 16 vCPUs (Intel Xeon).", "r²SCAN+U+SOC single point with density of states (15 atoms, 48 k-points, 384-point k-mesh for the density of states): 9.2 min on 16 vCPUs (AMD EPYC).", "Together these used 101 vCPU-hours."]}}